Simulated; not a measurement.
{"material": "amorphous Al₈₅Mg₉Hf₆ oxide", "family": "amorphous high-κ oxides", "design": {"base": "Al", "second": "Hf", "second_percent": 6, "third": "Mg", "third_percent": 9, "fourth": null, "fourth_percent": 0, "nitrogen": 0}, "nominal_atomic_percent": {"Al": 34.21, "Hf": 2.41, "Mg": 3.62, "O": 59.76}, "method": "The learned potential PET-MAD-S 1.6 cooled 6 melts of about 99 atoms (starting temperature 3000 to 3700 K) at 67 to 81 K/ps, with its pressure corrected to DFT's, to 45% of their starting temperature, and then to 300 K in a few ps. r²SCAN+rVV10 then relaxed each glass's atoms and volume at 0 K. Springs kept the hot anions from pairing. So fast a quench leaves more disorder than a real glass has, and the composition may really crystallise or unmix. VASP then calculated the cells in r²SCAN+rVV10 at one k-point, without spin. A cell counts as relaxed if no force is over 0.15 eV/Å. A learned potential proposes how the ions follow a strain or a field, and directions in which it slides are pinned. That can leave one cell's modulus a fifth too high. The moduli are Voigt's averages, an upper bound. Neighbours are counted within 1.32 times the cation's usual distance to its three nearest anions, and their means are over the cations. The mean bond length averages each kind of bond's median. The formation energy is from the elements' crystals and molecules, whose runs had their own cutoff and k-meshes, with no correction. The electrons' responses are plain r²SCAN's. The spectrum is of independent electrons on a finer mesh, with the empty bands raised by HSE06's shift. Tauc's line is fitted where α is 30,000 to 200,000 per cm, and no gap is given where it ends well below the cells' lowest transitions. The index is at 633 nm, from ε∞ in a finite field, with that spectrum's dispersion.", "check_against_measurements": {"summary": "Against measurements on dense films and bulk glasses of oxides and oxynitrides, this method's mean error, and its root-mean-square error in a change, were: density 1% low and 5% (45 cases); Young's modulus 18% low and 21% (29 cases); index 1% high and 3% (34 cases); dielectric constant κ 3% low and 37% (76 cases); Tauc gap 13% low and 23% (31 cases, and 1 with no value). Over amorphous materials of all sorts, they were 1% high and 2% for 50 bond lengths, and 1% high and 13% for 53 coordination numbers. No formation energy or thermal conductivity was compared.", "properties": {"density": {"bar": "met", "least_change_taken_as_resolved": "12%"}, "Young's modulus": {"bar": "missed, with an error in a change of 21% (23% among films), against a bar of 11% and 64% for predicting no change", "least_change_taken_as_resolved": "26%"}, "refractive index": {"bar": "missed, with an error in a change of 4.1% among films, against a bar of 3.5% and 19% for predicting no change", "least_change_taken_as_resolved": "7%"}, "dielectric constant κ": {"bar": "missed, with an error in a change of 37% (45% among films), against a bar of 15% and 90% for predicting no change", "least_change_taken_as_resolved": "57%"}, "Tauc gap": {"bar": "missed, with an error in a change of 23%, against a bar of 9% and 39% for predicting no change", "least_change_taken_as_resolved": "26%"}, "mean bond length": {"bar": "missed, with an error in a change of 2.7% among films, against a bar of 2% and 22% for predicting no change", "least_change_taken_as_resolved": "4%"}, "mean coordination number": {"bar": "missed, with an error in a change of 13% (15% among films), against a bar of 10% and 69% for predicting no change", "least_change_taken_as_resolved": "17%"}}}, "density_g_per_cm3": {"mean": 3.633, "standard_error": 0.051, "cells": 6}, "youngs_modulus_gpa": {"mean": 146.147, "standard_error": 3.963, "cells": 6}, "refractive_index": {"mean": 1.709, "standard_error": 0.005, "cells": 4}, "static_dielectric_constant": {"mean": 9.939, "standard_error": 0.506, "cells": 4}, "tauc_gap_ev": {"mean": 5.695, "standard_error": 0.097, "cells": 4}, "mean_coordination": {"mean": 4.638, "standard_error": 0.023, "cells": 6}, "mean_bond_length_angstrom": {"mean": 1.846, "standard_error": 0.002, "cells": 6}, "formation_energy_ev_per_atom": {"mean": -3.236, "standard_error": 0.006, "cells": 6}, "reuss_lower_bound_on_youngs_modulus_gpa": 126.849, "neighbours": {"Al": {"O": {"number": 4.51, "median_distance_angstrom": 1.801}}, "Hf": {"O": {"number": 6.5, "median_distance_angstrom": 2.11}}, "Mg": {"O": {"number": 4.636, "median_distance_angstrom": 2.022}}, "O": {"Al": {"number": 2.584, "median_distance_angstrom": 1.801}, "Hf": {"number": 0.256, "median_distance_angstrom": 2.11}, "Mg": {"number": 0.287, "median_distance_angstrom": 2.022}}}, "spectrum": {"note": "Near and below the gap it includes the defect states that so fast a quench leaves.", "photon_energy_ev": [4.7, 5.2, 5.7, 6.2, 6.7, 7.2, 7.7, 8.2, 8.7], "epsilon_2": [0.0, 0.002, 0.033, 0.132, 0.285, 0.564, 0.961, 1.23, 1.499]}, "notes_on_the_results": {"remarks": ["HSE06's highest filled and lowest empty levels at Γ, which may be a defect's, lie 5.49, 5.37, 5.37, 5.05 eV apart in the cells. It puts the six levels on each side of the gap 1.19 eV further apart, on average, than r²SCAN does.", "Tauc's line is fitted to the cells' mean r²SCAN spectrum of independent electrons, raised by that much, where α is 30,000 to 200,000 cm⁻¹. α first reaches 10,000 cm⁻¹ at 5.90 eV and 100,000 cm⁻¹ at 7.20 eV.", "The cells' own indices are 1.702, 1.708, 1.701, 1.724, and those cells' mean density is 3.686 g/cm³."]}, "run_times": ["melt and quench on the learned potential PET-MAD-S 1.6 (with VASP's single points, to correct its pressure), 6 runs (99 to 100 atoms): 5,921 to 9,956 s each on 4 vCPUs (AMD EPYC).", "r²SCAN+rVV10 relaxation in VASP, 6 runs (99 to 100 atoms): 208 to 399 s each on 16 vCPUs (AMD EPYC, Intel Xeon).", "r²SCAN response to a field in VASP, 4 runs (99 to 100 atoms): 483 to 1,005 s each on 16 vCPUs (AMD EPYC, Intel Xeon).", "r²SCAN+rVV10 force constants in VASP, 4 runs (99 to 100 atoms): 478 to 886 s each on 16 vCPUs (AMD EPYC).", "r²SCAN+rVV10 elastic constants in VASP, 6 runs (99 to 100 atoms): 649 to 1,385 s each on 16 vCPUs (AMD EPYC).", "HSE06 levels in VASP, 4 runs (99 to 100 atoms): 119 to 130 s each on 16 vCPUs (AMD EPYC).", "r²SCAN optical spectrum in VASP, 4 runs (99 to 100 atoms): 450 to 722 s each on 16 vCPUs (AMD EPYC)."]}